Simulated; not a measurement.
{"formula": "C14H12N4PbS2", "space_group": "Pc", "property": "band gap under pressure", "method": {"name": "r²SCAN+rVV10, from cells of slightly less and more volume with the shape and atoms relaxed, at 0 K", "program": "dft", "known_error": "In our tests of r²SCAN on nine mostly stiff crystals without moments, the gap's dE/d ln V was on average 1.0 eV from the measured one and its dE/dP 7 meV per GPa, though a soft crystal's error per GPa can be many times that."}, "notes": ["Its molecules, chains or layers are only weakly bound to one another, so the modulus, and any slope per GPa, is rough.", "The slopes leave out spin–orbit coupling, which can change them.", "The remaining notes are on the crystal's structure and ground state.", "The gap in r²SCAN+rVV10 is typically 20 to 30% too narrow, by our tests."], "caution": "Some of these results are doubtful; see the notes after them.", "values": {"gap_slope_with_pressure_meV_per_GPa": -110, "gap_slope_with_log_volume_eV": 1.3, "least_direct_gap_slope_with_log_volume_eV": 0.89, "hydrostatic_bulk_modulus_GPa": 11.8}, "structure": {"cell": {"a": 11.221, "b": 5.608, "c": 14.122, "beta": 118.69}, "sites": [["Pb", "2a", 0.0051, 0.0929, 0.0067], ["C", "2a", 0.1537, 0.4352, 0.7065], ["C", "2a", 0.1479, 0.4552, 0.4426], ["C", "2a", 0.2519, 0.2956, 0.787], ["C", "2a", 0.313, 0.2977, 0.2152], ["C", "2a", 0.3873, 0.3678, 0.8361], ["C", "2a", 0.4176, 0.4244, 0.2974], ["C", "2a", 0.4933, 0.2362, 0.9318], ["C", "2a", 0.4833, 0.303, 0.0341], ["C", "2a", 0.5821, -0.0185, 0.1781], ["C", "2a", 0.5963, 0.195, 0.1337], ["C", "2a", 0.692, 0.1099, 0.7695], ["C", "2a", 0.7232, 0.3051, 0.1844], ["C", "2a", 0.8199, 0.4075, 0.5075], ["C", "2a", 0.828, 0.201, 0.2748], ["N", "2a", 0.0869, 0.3638, 0.9212], ["N", "2a", 0.1826, 0.3637, 0.1709], ["N", "2a", 0.8134, 0.0029, 0.8174], ["N", "2a", 0.8556, 0.4171, 0.9824], ["H", "2a", 0.0473, 0.3865, 0.6705], ["H", "2a", 0.2218, 0.1364, 0.8138], ["H", "2a", 0.3337, 0.1341, 0.1844], ["H", "2a", 0.3845, 0.2463, 0.0237], ["H", "2a", 0.4796, 0.0435, 0.9191], ["H", "2a", 0.5212, 0.3588, 0.3325], ["H", "2a", 0.4862, 0.1142, 0.6417], ["H", "2a", 0.4875, 0.4973, 0.0418], ["H", "2a", 0.5948, 0.2801, 0.9445], ["H", "2a", 0.6841, 0.2739, 0.8068], ["H", "2a", 0.7403, 0.4724, 0.1543], ["H", "2a", 0.9269, 0.2855, 0.3155], ["S", "2a", 0.2266, 0.2026, 0.4653], ["S", "2a", 0.7708, 0.1665, 0.5415]], "relaxed_in": "r²SCAN+rVV10", "starting_structure": "a measured one from the Crystallography Open Database"}, "ground_state": {"method": "r²SCAN+rVV10", "program": "dft", "energy_above_hull_meV_per_atom": 222, "band_gap_eV": 3.27, "band_gap_with_spin_orbit_eV": 3.23, "magnetic_order": "none"}, "notes_on_the_results": {"notes": ["With 2% less and more volume (steps of 0.02 in ln V), and the shape and atoms relaxed, the pressure changes by +0.26 and −0.22 GPa, which is a bulk modulus of 11.8 GPa. Each 1% of volume changes a by 0.53%, b by 0.18% and c by 0.56%, and the angles too.", "The r²SCAN+rVV10 gap changes by −28 meV when squeezed and by +24 meV when stretched, so dE/d ln V is 1.30 eV and dE/dP is −110.0 meV per GPa.", "The least direct gap changes by −19 meV when squeezed and by +16 meV when stretched, so its dE/d ln V is 0.89 eV and its dE/dP is −75.8 meV per GPa.", "A slope of under 1 eV in the volume is within the method's error, so even its sign is unsure.", "The remaining notes are on the crystal's structure and ground state.", "Its volume ends 6% smaller than in the measured structure from which it began. The calculation leaves out thermal and zero-point expansion."]}, "run_times": {"this_property": ["r²SCAN+rVV10 relaxation in a fixed cell, 9 runs (66 atoms, 48 k-points): from 40 s (1 step) to 2.9 min (9 steps) on 16 vCPUs (AMD EPYC), summing to 17 min.", "r²SCAN+rVV10 single point with band energies, 3 runs (66 atoms, 12 k-points): from 30 s (bands at 26 k-points) to 48 s (bands at 37 k-points) on 16 vCPUs (AMD EPYC), summing to 2.0 min.", "Together these used 5.0 vCPU-hours."]}}